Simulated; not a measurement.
{"formula": "Rb4PbPa3O12", "space_group": "Im-3m", "property": "electric field gradients and quadrupole couplings", "method": {"name": "r²SCAN", "program": "dft", "known_error": "In our tests on 74 crystals, none a known magnet or with a U, 83 quadrupole couplings lay typically 10% from the measured ones, but small ones can be far off, and in four salts with nearly degenerate d orbitals Fe's Mössbauer splittings were mostly 1.6 to 3 times too large."}, "notes": ["The gradients are for atoms at rest. Vzz is the tensor's principal value of largest size. A coupling is the size of eQVzz/h, for the isotope's tabulated quadrupole moment Q (Stone, IAEA, INDC(NDS)-0833, 2021). A site's number counts its element's sites in the structure's order.", "Spin–orbit coupling is left out, which can move the gradients at and beside Pb and Pa. In our tests it moved some heavy elements' by next to nothing, and Bi's in Bi₂Se₃ by over half.", "The gradients are those of the magnetic state, whose order, uneven filling of the orbitals or slight distortion can give a site a gradient or an asymmetry that the structure's symmetry forbids. Where it makes a site's atoms differ, the largest is given. An NQR line leaves out the hyperfine field of that order, which would split it.", "The remaining notes are on the crystal's structure and ground state.", "Few compounds of Pa have been made, so a missing competing phase is likelier than usual.", "Without a U, r²SCAN can turn an insulating oxide or halide with moments into a metal.", "r²SCAN can give a metal moments that are too large, or that the real one lacks, and can choose the wrong order."], "caution": "Some of these results are doubtful; see the notes after them.", "structure": {"cell": {"a": 8.708}, "sites": [["Rb", "8c", 0.25, 0.25, 0.25], ["Pb", "2a", 0, 0, 0], ["Pa", "6b", 0, 0.5, 0.5], ["O", "12d", 0.25, 0, 0.5], ["O", "12e", 0.2549, 0, 0]], "relaxed_in": "r²SCAN", "starting_structure": "a calculated one from the Alexandria database"}, "values": {"sites": {"Rb": {"Vzz_1e21_V_per_m2": -1.13, "asymmetry": 0.0, "Vzz_axis": "along ⟨111⟩", "isotope": "87Rb", "quadrupole_coupling_size_MHz": 3.65, "highest_NQR_line_MHz": 1.83}, "Pb": {"Vzz_1e21_V_per_m2": 0.0}, "Pa": {"Vzz_1e21_V_per_m2": null}, "O1": {"Vzz_1e21_V_per_m2": 1.45, "asymmetry": 0.0, "isotope": "17O", "quadrupole_coupling_size_MHz": 0.898, "highest_NQR_line_MHz": 0.269}, "O2": {"Vzz_1e21_V_per_m2": 9.54, "asymmetry": 0.0, "isotope": "17O", "quadrupole_coupling_size_MHz": 5.9, "highest_NQR_line_MHz": 1.77}}}, "ground_state": {"method": "r²SCAN", "program": "dft", "energy_above_hull_meV_per_atom": 52, "magnetic_order": "ferromagnetic", "kind_of_order_is_decided_in_this_method": false}, "notes_on_the_results": {"notes": ["In 10²¹ V/m², Vzz comes out as +20.8 (asymmetry 0.00) at Pa. That isn't given as a value, since the f shell may be partly filled, and this calculation can't be relied on for which of its orbitals are filled.", "Among the atoms of Rb, Vzz lies along 4 different directions.", "At O1 and O2, a coarser mesh of k-points may change the gradient by up to a quarter, or by 0.04 × 10²¹ V/m² where it is small.", "The remaining notes are on the crystal's structure and ground state.", "The magnetic order is undecided, since the lowest states are too close to rank with confidence.", "The ground state's Fermi level lies about 0.2 eV below a gap of about 2.2 eV, with 1 hole between them for every 20 atoms. A functional without exact exchange, or a high symmetry, can spread out a carrier that the real crystal traps.", "The moments vanish in a run with spin–orbit coupling, so the magnetic order that is given may exist only without it."]}, "run_times": {"this_property": ["r²SCAN single point with electric field gradients, 2 runs (20 atoms, spin-polarised): 34 s (7×7×7 k-mesh) and 48 s (9×9×9 k-mesh) on 16 vCPUs."]}}